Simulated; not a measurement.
{"material": "amorphous Zr₀.₇La₀.₃O₁.₈₅ on Si", "family": "amorphous insulators on silicon, germanium and other cubic channels", "design": {"channel": "Si", "host": "Zr", "guest": "La", "share": 0.3, "nitrogen": 0}, "what": "one periodic stack of partly crystallised Zr₀.₇La₀.₃O₁.₈₅ and Si(001), with two interfaces", "formula": "La12Zr28O90Si88", "method": "A stack is periodic, with two abrupt interfaces on Si(001), and has no native oxide, interlayer, hydrogen or fixed charge. The insulator has just enough extra anions to take the electrons of the faces' cut bonds. The insulator was melted and quenched between the faces by the learned potential PET-MAD, with every mass set to 25 u, under restraints that keep the channel whole, its back bonds free of anions, the anions apart and the film unpolarised. Then r²SCAN relaxed it for up to about eight steps at one k-point, with the channel's inner planes held, and lined up the two sides by the potentials at their atoms. The insulator's edges are medians over 6 cells of the glass alone, which PET-MAD quenched and r²SCAN relaxed. They are from PBE0 with 1/ε∞ of exact exchange, in one snapshot of PET-MAD's zero-point and 300 K vibrations. The channel's edges are HSE06's at r²SCAN's lattice, with the valence edge raised as spin–orbit coupling raises r²SCAN's. The code is our DFT code, but for the channel's lattice and spin–orbit shift and the glass's ε∞, which are VASP's.", "check_against_measurements": {"summary": "This method failed its check, against internal photoemission from one group on 12 channels and photoemission from seven groups on silicon. Between channels, a change in the insulator's conduction edge over the channel's valence edge was 0.68 eV off (root mean square), where 0.5 was allowed and predicting no change gives 0.70. A change of insulator was 0.69 eV off for electrons, against 0.64, and 0.87 for holes, against 0.92. Without silica, both were about twice as far off as predicting no change. Against internal photoemission, the conduction edges of insulators other than silica lay 0.5 eV too low on silicon, on average, and 0.5 eV too high on germanium. Barriers for holes were 0.7 eV too high on average, and Al₂O₃'s and HfO₂'s on silicon 0.9 to 2.3 eV too high. Nine of the alloy channels weren't compared, SiGe among them. The channel's gap, which the barrier for electrons subtracts, is unchecked, as are the density, the permittivity and the bonds.", "properties": {}}, "caveats": ["The potential feels no long-range field, and it sets where the ions near the interface end up, and so the interface's dipole. Melting eight pairs again in r²SCAN moved their mean barriers by up to 0.7 eV, and the standard errors leave that out.", "A stack has a gap if r²SCAN gives it over 0.3 eV at its one k-point. The others are averaged in, and the mean is unsound if they are the majority.", "By our own rule, a cell is partly crystallised if its cations' strongest Bragg peak is over half a perfect crystal's. Glassy ones have 0.15 to 0.4 of it, and some lie between.", "The hybrid's gaps of these glasses can miss those of real films by about 2 eV either way. Silica's is 9.9 eV against a measured 8.9 (Afanas'ev and Stesmans, 2000)."], "why_null": "On silicon, melts by this potential put the conduction edges of Al₂O₃, AlN and ZrO₂ 0.9 to 1.7 eV below those from internal photoemission, so such melts' barriers are left null where the cations are mostly Al or mostly Zr.", "against_photoemission": "This very pair wasn't compared. In the check's ZrO₂ on Si, the insulator's conduction edge over the channel's valence edge is 0.57 eV below the median of 3 series of measurements (whose values span 1.0 eV), and the barrier for holes is 0.30 eV above the median of 3 series of measurements (whose values span 0.6 eV). This design may miss by another amount.", "this_stack": {"electron_barrier_ev": null, "hole_barrier_ev": null, "r2scan_gap_at_one_k_point_ev": 0.935}, "mean_of_all_stacks": {"electron_barrier_ev": null, "hole_barrier_ev": null, "percent_with_a_gap": 80.0}, "partly_crystallised": true, "strongest_bragg_peak_of_the_cations": 0.553, "mean_atom_of_the_channel_faces": {"bonds_to_insulator_anions": 2.062, "bonds_to_insulator_cations": 0.0, "bonds_along_the_face": 0.0, "share_with_under_four_bonds": 0.0}, "largest_force_left_ev_angstrom": 0.401, "quench_ps": 13.8, "structure_from_learned_potential": {"lattice_angstrom": [[10.88, 0.0, 0.0], [0.0, 10.88, 0.0], [0.0, 0.0, 31.561]], "sites_fractional": [["Si", 0.0324, 0.0279, 0.4432], ["Si", 0.2415, 0.231, 0.4302], ["Si", 0.9747, 0.4819, 0.4301], ["Si", 0.269, 0.7785, 0.4346], ["Si", 0.4732, 0.985, 0.432], ["Si", 0.771, 0.2781, 0.4308], ["Si", 0.5332, 0.5199, 0.4314], ["Si", 0.7361, 0.7276, 0.4328], ["Si", 0.1269, 0.3762, 0.3898], ["Si", 0.3737, 0.122, 0.3853], ["Si", 0.1228, 0.8814, 0.3925], ["Si", 0.3769, 0.6278, 0.3921], ["Si", 0.6314, 0.3796, 0.3854], ["Si", 0.8802, 0.1221, 0.3949], ["Si", 0.6261, 0.8763, 0.3925], ["Si", 0.8712, 0.6236, 0.3865], ["Si", 0.0002, 0.2473, 0.3471], ["Si", 0.2456, 0.9974, 0.3445], ["Si", 0.0016, 0.7526, 0.3468], ["Si", 0.252, 0.5028, 0.3468], ["Si", 0.5014, 0.2512, 0.3447], ["Si", 0.7523, 0.0014, 0.3485], ["Si", 0.5014, 0.7526, 0.3468], ["Si", 0.7519, 0.5022, 0.3421], ["Si", 0.125, 0.125, 0.3016], ["Si", 0.375, 0.375, 0.3016], ["Si", 0.125, 0.625, 0.3016], ["Si", 0.375, 0.875, 0.3016], ["Si", 0.625, 0.125, 0.3016], ["Si", 0.875, 0.375, 0.3016], ["Si", 0.625, 0.625, 0.3016], ["Si", 0.875, 0.875, 0.3016], ["Si", 0.0, 0.0, 0.2585], ["Si", 0.25, 0.25, 0.2585], ["Si", 0.0, 0.5, 0.2585], ["Si", 0.25, 0.75, 0.2585], ["Si", 0.5, 0.0, 0.2585], ["Si", 0.75, 0.25, 0.2585], ["Si", 0.5, 0.5, 0.2585], ["Si", 0.75, 0.75, 0.2585], ["Si", 0.125, 0.375, 0.2154], ["Si", 0.375, 0.125, 0.2154], ["Si", 0.125, 0.875, 0.2154], ["Si", 0.375, 0.625, 0.2154], ["Si", 0.625, 0.375, 0.2154], ["Si", 0.875, 0.125, 0.2154], ["Si", 0.625, 0.875, 0.2154], ["Si", 0.875, 0.625, 0.2154], ["Si", 0.0, 0.25, 0.1724], ["Si", 0.25, 0.0, 0.1724], ["Si", 0.0, 0.75, 0.1724], ["Si", 0.25, 0.5, 0.1724], ["Si", 0.5, 0.25, 0.1724], ["Si", 0.75, 0.0, 0.1724], ["Si", 0.5, 0.75, 0.1724], ["Si", 0.75, 0.5, 0.1724], ["Si", 0.125, 0.125, 0.1293], ["Si", 0.375, 0.375, 0.1293], ["Si", 0.125, 0.625, 0.1293], ["Si", 0.375, 0.875, 0.1293], ["Si", 0.625, 0.125, 0.1293], ["Si", 0.875, 0.375, 0.1293], ["Si", 0.625, 0.625, 0.1293], ["Si", 0.875, 0.875, 0.1293], ["Si", 0.9996, 0.9984, 0.0878], ["Si", 0.2567, 0.2421, 0.0886], ["Si", 0.9979, 0.5025, 0.0855], ["Si", 0.255, 0.745, 0.0844], ["Si", 0.506, 0.993, 0.0844], ["Si", 0.7535, 0.2486, 0.084], ["Si", 0.5037, 0.4978, 0.085], ["Si", 0.7547, 0.7457, 0.0866], ["Si", 0.1352, 0.3712, 0.0485], ["Si", 0.3681, 0.1088, 0.0435], ["Si", 0.1105, 0.861, 0.0461], ["Si", 0.3861, 0.6218, 0.0387], ["Si", 0.6275, 0.3724, 0.0404], ["Si", 0.8849, 0.1232, 0.0417], ["Si", 0.6385, 0.8692, 0.0401], ["Si", 0.8582, 0.6108, 0.0424], ["Si", 0.0407, 0.2302, 0.0043], ["Si", 0.2154, 0.9955, 0.0031], ["Si", 0.9751, 0.7453, 0.0012], ["Si", 0.2736, 0.4657, 0.0025], ["Si", 0.4791, 0.2516, 0.0036], ["Si", 0.7911, 0.9743, 0.9985], ["Si", 0.5411, 0.7228, 0.9953], ["Si", 0.6988, 0.4776, 0.9785], ["O", 0.3108, 0.7408, 0.5735], ["O", 0.7961, 0.7552, 0.8036], ["O", 0.1072, 0.0233, 0.6236], ["O", 0.2601, 0.9096, 0.9643], ["La", 0.247, 0.7032, 0.9245], ["O", 0.9766, 0.8911, 0.5695], ["O", 0.1127, 0.5888, 0.5512], ["O", 0.0113, 0.549, 0.8091], ["O", 0.9484, 0.8865, 0.7014], ["O", 0.7948, 0.0364, 0.8647], ["O", 0.0513, 0.8019, 0.7929], ["Zr", 0.7482, 0.3891, 0.6936], ["Zr", 0.0538, 0.0666, 0.5594], ["O", 0.0277, 0.3023, 0.9594], ["Zr", 0.4701, 0.6023, 0.6847], ["O", 0.1362, 0.1362, 0.4469], ["La", 0.6025, 0.9255, 0.6377], ["Zr", 0.015, 0.4093, 0.5708], ["O", 0.2281, 0.2002, 0.6992], ["La", 0.6853, 0.214, 0.9056], ["O", 0.5388, 0.8253, 0.5716], ["Zr", 0.1653, 0.8972, 0.8263], ["O", 0.0406, 0.3221, 0.793], ["O", 0.1642, 0.4251, 0.7279], ["La", 0.9068, 0.1649, 0.8192], ["O", 0.1356, 0.1182, 0.9838], ["O", 0.4834, 0.0308, 0.7821], ["O", 0.0867, 0.7431, 0.6427], ["O", 0.4973, 0.0627, 0.4757], ["O", 0.9866, 0.1176, 0.7459], ["O", 0.2617, 0.9237, 0.6974], ["O", 0.2181, 0.4996, 0.9565], ["O", 0.0162, 0.9861, 0.4926], ["O", 0.7592, 0.2921, 0.8437], ["O", 0.402, 0.0041, 0.6141], ["O", 0.9234, 0.3615, 0.7006], ["O", 0.1291, 0.5726, 0.8834], ["Zr", 0.9352, 0.6947, 0.8385], ["Zr", 0.2426, 0.386, 0.6703], ["O", 0.4352, 0.5788, 0.9058], ["O", 0.9486, 0.6294, 0.7255], ["Zr", 0.9746, 0.4641, 0.75], ["O", 0.7612, 0.4372, 0.634], ["O", 0.231, 0.1069, 0.5501], ["La", 0.7534, 0.728, 0.7313], ["O", 0.4952, 0.7832, 0.9508], ["O", 0.5354, 0.7894, 0.772], ["O", 0.6404, 0.5912, 0.5486], ["O", 0.5447, 0.0615, 0.8754], ["Zr", 0.9967, 0.4977, 0.9258], ["Zr", 0.1898, 0.6367, 0.6058], ["O", 0.6399, 0.5497, 0.7055], ["O", 0.5013, 0.7898, 0.6851], ["O", 0.7423, 0.0919, 0.7741], ["O", 0.2922, 0.8396, 0.7783], ["O", 0.4104, 0.4109, 0.7008], ["Zr", 0.4247, 0.4058, 0.9147], ["Zr", 0.8814, 0.9357, 0.9063], ["La", 0.2424, 0.5117, 0.4925], ["Zr", 0.7471, 0.5886, 0.5997], ["La", 0.3886, 0.1693, 0.8366], ["Zr", 0.4267, 0.9009, 0.7328], ["O", 0.5089, 0.535, 0.7966], ["O", 0.8948, 0.8675, 0.9799], ["O", 0.3076, 0.5648, 0.6502], ["La", 0.4435, 0.992, 0.9329], ["O", 0.5191, 0.3267, 0.868], ["O", 0.7511, 0.8077, 0.894], ["O", 0.3752, 0.8795, 0.4505], ["La", 0.3867, 0.9389, 0.5441], ["O", 0.2758, 0.3114, 0.7944], ["O", 0.0183, 0.8414, 0.8734], ["O", 0.2868, 0.7987, 0.8591], ["O", 0.361, 0.63, 0.738], ["O", 0.4764, 0.2264, 0.5443], ["La", 0.9888, 0.7443, 0.5099], ["Zr", 0.1467, 0.2049, 0.7563], ["Zr", 0.5109, 0.2529, 0.4851], ["O", 0.6285, 0.6278, 0.4464], ["O", 0.6948, 0.9353, 0.7148], ["Zr", 0.4033, 0.7022, 0.8086], ["O", 0.269, 0.3349, 0.8843], ["Zr", 0.5852, 0.144, 0.7427], ["O", 0.815, 0.772, 0.4727], ["O", 0.1133, 0.4484, 0.6233], ["O", 0.6899, 0.2427, 0.4721], ["O", 0.2107, 0.7309, 0.4791], ["Zr", 0.4804, 0.6363, 0.5704], ["O", 0.6731, 0.5431, 0.8594], ["O", 0.7082, 0.2078, 0.6981], ["O", 0.0103, 0.0861, 0.8943], ["O", 0.4755, 0.0556, 0.698], ["O", 0.0317, 0.5471, 0.4716], ["O", 0.2785, 0.5525, 0.8117], ["O", 0.3197, 0.2777, 0.4716], ["O", 0.5178, 0.1851, 0.9592], ["Zr", 0.2696, 0.0599, 0.653], ["O", 0.5555, 0.6072, 0.6254], ["Zr", 0.1495, 0.4381, 0.8376], ["O", 0.8379, 0.4625, 0.9627], ["Zr", 0.8423, 0.0449, 0.7085], ["O", 0.0401, 0.6727, 0.9623], ["O", 0.8899, 0.5947, 0.8904], ["Zr", 0.3095, 0.2851, 0.563], ["O", 0.3791, 0.3601, 0.9849], ["O", 0.1811, 0.0775, 0.8054], ["O", 0.3625, 0.4791, 0.5583], ["O", 0.2813, 0.0959, 0.899], ["O", 0.157, 0.3544, 0.5342], ["La", 0.1251, 0.7605, 0.7224], ["Zr", 0.6538, 0.4188, 0.8135], ["O", 0.8879, 0.5388, 0.5633], ["Zr", 0.6196, 0.668, 0.8979], ["O", 0.4869, 0.4451, 0.4732], ["Zr", 0.3747, 0.4467, 0.7641], ["O", 0.9729, 0.2238, 0.5703], ["O", 0.6097, 0.4108, 0.9431], ["O", 0.8238, 0.0146, 0.6447], ["O", 0.0313, 0.3466, 0.8814], ["O", 0.8767, 0.3764, 0.4462], ["O", 0.5251, 0.7633, 0.8561], ["O", 0.7961, 0.753, 0.63], ["O", 0.759, 0.0323, 0.952], ["O", 0.6446, 0.6238, 0.9736], ["La", 0.6487, 0.9185, 0.8241], ["O", 0.2948, 0.2556, 0.6246], ["Zr", 0.1319, 0.2054, 0.9123], ["Zr", 0.9439, 0.8716, 0.6331], ["O", 0.7828, 0.4384, 0.7654], ["O", 0.5307, 0.2986, 0.7748]]}, "structure_after_r2scan": {"lattice_angstrom": [[10.88, 0.0, 0.0], [0.0, 10.88, 0.0], [0.0, 0.0, 31.561]], "sites_fractional": [["Si", 0.0294, 0.0223, 0.4354], ["Si", 0.2342, 0.23, 0.4295], ["Si", 0.9696, 0.4848, 0.4303], ["Si", 0.2663, 0.7799, 0.4317], ["Si", 0.4687, 0.9878, 0.4308], ["Si", 0.7661, 0.2802, 0.4296], ["Si", 0.5279, 0.5199, 0.4285], ["Si", 0.7312, 0.7264, 0.4326], ["Si", 0.1226, 0.3783, 0.3901], ["Si", 0.3711, 0.1253, 0.3847], ["Si", 0.1244, 0.8808, 0.388], ["Si", 0.3745, 0.6289, 0.3904], ["Si", 0.6297, 0.381, 0.3838], ["Si", 0.876, 0.1244, 0.3933], ["Si", 0.6244, 0.8786, 0.3929], ["Si", 0.8692, 0.6261, 0.3864], ["Si", 0.9988, 0.2482, 0.3465], ["Si", 0.2479, 0.9988, 0.3428], ["Si", 0.0003, 0.7506, 0.3454], ["Si", 0.2501, 0.5015, 0.3463], ["Si", 0.501, 0.2511, 0.3441], ["Si", 0.7505, 0.0012, 0.3476], ["Si", 0.5018, 0.7539, 0.3464], ["Si", 0.7528, 0.5033, 0.3416], ["Si", 0.125, 0.125, 0.3016], ["Si", 0.375, 0.375, 0.3016], ["Si", 0.125, 0.625, 0.3016], ["Si", 0.375, 0.875, 0.3016], ["Si", 0.625, 0.125, 0.3016], ["Si", 0.875, 0.375, 0.3016], ["Si", 0.625, 0.625, 0.3016], ["Si", 0.875, 0.875, 0.3016], ["Si", 0.0, 0.0, 0.2585], ["Si", 0.25, 0.25, 0.2585], ["Si", 0.0, 0.5, 0.2585], ["Si", 0.25, 0.75, 0.2585], ["Si", 0.5, 0.0, 0.2585], ["Si", 0.75, 0.25, 0.2585], ["Si", 0.5, 0.5, 0.2585], ["Si", 0.75, 0.75, 0.2585], ["Si", 0.125, 0.375, 0.2154], ["Si", 0.375, 0.125, 0.2154], ["Si", 0.125, 0.875, 0.2154], ["Si", 0.375, 0.625, 0.2154], ["Si", 0.625, 0.375, 0.2154], ["Si", 0.875, 0.125, 0.2154], ["Si", 0.625, 0.875, 0.2154], ["Si", 0.875, 0.625, 0.2154], ["Si", 0.0, 0.25, 0.1724], ["Si", 0.25, 0.0, 0.1724], ["Si", 0.0, 0.75, 0.1724], ["Si", 0.25, 0.5, 0.1724], ["Si", 0.5, 0.25, 0.1724], ["Si", 0.75, 0.0, 0.1724], ["Si", 0.5, 0.75, 0.1724], ["Si", 0.75, 0.5, 0.1724], ["Si", 0.125, 0.125, 0.1293], ["Si", 0.375, 0.375, 0.1293], ["Si", 0.125, 0.625, 0.1293], ["Si", 0.375, 0.875, 0.1293], ["Si", 0.625, 0.125, 0.1293], ["Si", 0.875, 0.375, 0.1293], ["Si", 0.625, 0.625, 0.1293], ["Si", 0.875, 0.875, 0.1293], ["Si", 0.0016, 0.9967, 0.0873], ["Si", 0.2518, 0.2471, 0.0879], ["Si", 0.9966, 0.5043, 0.086], ["Si", 0.2544, 0.7464, 0.0837], ["Si", 0.502, 0.9956, 0.0848], ["Si", 0.7514, 0.2503, 0.0833], ["Si", 0.505, 0.4956, 0.0854], ["Si", 0.7535, 0.7462, 0.0871], ["Si", 0.1314, 0.378, 0.0459], ["Si", 0.3594, 0.1083, 0.0444], ["Si", 0.1076, 0.858, 0.0431], ["Si", 0.3905, 0.6219, 0.0395], ["Si", 0.6147, 0.3639, 0.0385], ["Si", 0.8869, 0.1256, 0.0421], ["Si", 0.6362, 0.8739, 0.0414], ["Si", 0.8463, 0.6001, 0.0437], ["Si", 0.038, 0.235, 0.0017], ["Si", 0.2111, 0.0022, 0.0022], ["Si", 0.9578, 0.7381, 0.0037], ["Si", 0.2802, 0.4692, 0.0018], ["Si", 0.4637, 0.2424, 0.0008], ["Si", 0.7897, 0.9768, 0.0002], ["Si", 0.5449, 0.7276, 0.9963], ["Si", 0.6709, 0.4781, 0.9781], ["O", 0.2881, 0.7652, 0.5719], ["O", 0.79, 0.7835, 0.8049], ["O", 0.1093, 0.0521, 0.6359], ["O", 0.2603, 0.9224, 0.9625], ["La", 0.1981, 0.7251, 0.9267], ["O", 0.9808, 0.9117, 0.5759], ["O", 0.0918, 0.6085, 0.5543], ["O", 0.9784, 0.5817, 0.8106], ["O", 0.93, 0.911, 0.7055], ["O", 0.785, 0.0786, 0.8694], ["O", 0.0338, 0.8554, 0.8076], ["Zr", 0.7064, 0.4158, 0.6975], ["Zr", 0.0517, 0.0889, 0.5786], ["O", 0.02, 0.3082, 0.9564], ["Zr", 0.4517, 0.6376, 0.6853], ["O", 0.132, 0.1302, 0.4448], ["La", 0.5872, 0.9194, 0.6376], ["Zr", 0.0089, 0.4285, 0.5742], ["O", 0.2242, 0.2338, 0.7007], ["La", 0.6573, 0.2407, 0.907], ["O", 0.5217, 0.8413, 0.5675], ["Zr", 0.1558, 0.9532, 0.8411], ["O", 0.0178, 0.3597, 0.7913], ["O", 0.1371, 0.4534, 0.7244], ["La", 0.8828, 0.2061, 0.8184], ["O", 0.129, 0.1217, 0.9799], ["O", 0.4753, 0.0486, 0.7842], ["O", 0.0797, 0.7619, 0.6496], ["O", 0.489, 0.0653, 0.475], ["O", 0.9678, 0.167, 0.7405], ["O", 0.2448, 0.9482, 0.7068], ["O", 0.2521, 0.5258, 0.9549], ["O", 0.0029, 0.9603, 0.4805], ["O", 0.7342, 0.3312, 0.8455], ["O", 0.3964, 0.0147, 0.6177], ["O", 0.8819, 0.4283, 0.6933], ["O", 0.0799, 0.5889, 0.8856], ["Zr", 0.9233, 0.7308, 0.8439], ["Zr", 0.2371, 0.4074, 0.6696], ["O", 0.3812, 0.6147, 0.886], ["O", 0.9311, 0.667, 0.731], ["Zr", 0.9444, 0.495, 0.7481], ["O", 0.6776, 0.4537, 0.6375], ["O", 0.2177, 0.1231, 0.5552], ["La", 0.7332, 0.7589, 0.7346], ["O", 0.5074, 0.7841, 0.9502], ["O", 0.5152, 0.8038, 0.783], ["O", 0.6077, 0.5951, 0.5556], ["O", 0.5322, 0.0965, 0.871], ["Zr", 0.9483, 0.5012, 0.9237], ["Zr", 0.1718, 0.6626, 0.6077], ["O", 0.6158, 0.586, 0.7094], ["O", 0.4919, 0.8184, 0.6953], ["O", 0.7363, 0.108, 0.7756], ["O", 0.2798, 0.8667, 0.7926], ["O", 0.3894, 0.4545, 0.7039], ["Zr", 0.3943, 0.4527, 0.9098], ["Zr", 0.8818, 0.9724, 0.9075], ["La", 0.2343, 0.5179, 0.4913], ["Zr", 0.7206, 0.5976, 0.6036], ["La", 0.3791, 0.2056, 0.8309], ["Zr", 0.4033, 0.914, 0.7435], ["O", 0.4656, 0.5589, 0.7954], ["O", 0.8827, 0.8621, 0.9811], ["O", 0.3244, 0.5867, 0.637], ["La", 0.4286, 0.9765, 0.9185], ["O", 0.4939, 0.3615, 0.8649], ["O", 0.7713, 0.8377, 0.8874], ["O", 0.3704, 0.8817, 0.448], ["La", 0.3756, 0.9637, 0.5439], ["O", 0.2505, 0.3592, 0.7947], ["O", 0.0244, 0.8522, 0.8888], ["O", 0.2823, 0.8458, 0.8719], ["O", 0.3104, 0.6783, 0.729], ["O", 0.4627, 0.2296, 0.5434], ["La", 0.985, 0.7629, 0.5079], ["Zr", 0.1303, 0.2398, 0.7557], ["Zr", 0.5025, 0.2564, 0.4844], ["O", 0.6238, 0.6253, 0.4444], ["O", 0.6773, 0.969, 0.7147], ["Zr", 0.3948, 0.7292, 0.8278], ["O", 0.2439, 0.3549, 0.8833], ["Zr", 0.5771, 0.1534, 0.742], ["O", 0.804, 0.7652, 0.4744], ["O", 0.1092, 0.4753, 0.6261], ["O", 0.6812, 0.2449, 0.4703], ["O", 0.2055, 0.7323, 0.4758], ["Zr", 0.4514, 0.6579, 0.5769], ["O", 0.6273, 0.584, 0.8563], ["O", 0.697, 0.2282, 0.699], ["O", 0.0193, 0.093, 0.8788], ["O", 0.447, 0.0765, 0.702], ["O", 0.0236, 0.5526, 0.4718], ["O", 0.232, 0.606, 0.8111], ["O", 0.3098, 0.278, 0.4713], ["O", 0.5053, 0.1706, 0.9579], ["Zr", 0.2843, 0.0806, 0.663], ["O", 0.5471, 0.684, 0.6304], ["Zr", 0.1171, 0.4695, 0.8364], ["O", 0.7919, 0.4278, 0.9529], ["Zr", 0.8316, 0.0717, 0.7066], ["O", 0.0106, 0.6507, 0.9648], ["O", 0.8368, 0.6158, 0.895], ["Zr", 0.3036, 0.3031, 0.5637], ["O", 0.3613, 0.3481, 0.9835], ["O", 0.1718, 0.1124, 0.8006], ["O", 0.3536, 0.4914, 0.5548], ["O", 0.259, 0.1004, 0.8862], ["O", 0.147, 0.3683, 0.5354], ["La", 0.1068, 0.7978, 0.7361], ["Zr", 0.6194, 0.4425, 0.8136], ["O", 0.8647, 0.5371, 0.5722], ["Zr", 0.6465, 0.6975, 0.901], ["O", 0.4779, 0.4439, 0.4695], ["Zr", 0.3191, 0.5097, 0.7629], ["O", 0.9692, 0.2494, 0.583], ["O", 0.5597, 0.4469, 0.9429], ["O", 0.8199, 0.0296, 0.6435], ["O", 0.0038, 0.358, 0.8781], ["O", 0.8713, 0.3786, 0.4454], ["O", 0.5275, 0.8145, 0.8684], ["O", 0.786, 0.7636, 0.6336], ["O", 0.7668, 0.0459, 0.9544], ["O", 0.6558, 0.6333, 0.975], ["La", 0.6464, 0.951, 0.8258], ["O", 0.297, 0.2788, 0.6258], ["Zr", 0.1235, 0.223, 0.9065], ["Zr", 0.9308, 0.8767, 0.6382], ["O", 0.7579, 0.4609, 0.7658], ["O", 0.5308, 0.3065, 0.7749]]}, "definitions": "The barrier for holes is the channel's valence edge less the insulator's, and that for electrons is the insulator's conduction edge less the channel's. By our own rule, the glass's valence edge passes over one filled level for every 20 anions, which in oxides usually puts it 0.2 to 0.7 eV under the highest, and with nitrogen can put it further. Its conduction edge passes over up to as many empty levels that are spread over fewer than ten atoms.", "run_times": ["r²SCAN and HSE06 on the channel's crystal in our DFT code (8 atoms): 26 s on 16 vCPUs (Intel Xeon).", "melt, quench and vibrations of the glass with PET-MAD, 6 runs (97 atoms): 1,274 to 2,112 s each on 4 vCPUs (AMD EPYC, Intel Xeon).", "r²SCAN relaxation of the glass in our DFT code, 6 runs (97 atoms): 145 to 419 s each on 16 vCPUs (AMD EPYC).", "levels of the glass in our DFT code, once with HSE06 and twice with dielectric-dependent PBE0, 6 runs (97 atoms): 240 to 477 s each on 16 vCPUs (AMD EPYC, Intel Xeon).", "melt and quench of the insulator on the channel with PET-MAD, 10 runs (218 atoms): 539 to 1,096 s each on 16 vCPUs (AMD EPYC, Intel Xeon).", "r²SCAN relaxation of the stack in our DFT code, 10 runs (218 atoms): 180 to 417 s each on 16 vCPUs (AMD EPYC, Intel Xeon)."]}